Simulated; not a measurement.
{"formula": "SrGe3Cl8", "space_group": "Cm", "property": "refractive index and optical absorption", "method": {"name": "r²SCAN+rVV10 by independent particles, moved to HSE06's gap, without excitons, local fields, phonons or spin–orbit coupling", "program": "dft", "known_error": "In our tests on 54 crystals with direct gaps over 1.2 eV, it missed the refractive index measured below the gap by 3% on average, while Abbe numbers were about a quarter too high, and absorption near the edge was often only half the measured."}, "notes": ["The onsets share the error of HSE06's gap. In our tests on 31 oxides and halides of Zn, Cd, Ga, In, Ge, Sn or Sb, HSE06's gap was nearly always narrower than the measured one, by 0.55 eV on average.", "Coordinates of k are in the reciprocal axes of the conventional cell.", "The remaining notes are on the crystal's structure and ground state.", "The gap of a halide in r²SCAN+rVV10 is typically 25 to 35% too narrow, by our tests."], "caution": "The crystal's structure or ground state is in some doubt; see the notes after the results.", "structure": {"cell": {"a": 15.864, "b": 5.293, "c": 10.092, "beta": 128.26}, "sites": [["Sr", "2a", 0, 0, 0], ["Ge", "2a", 0.1215, 0, 0.5847], ["Ge", "2a", 0.3551, 0, 0.1161], ["Ge", "2a", 0.4591, 0, 0.6439], ["Cl", "2a", 0.1434, 0, 0.3818], ["Cl", "2a", 0.173, 0, 0.943], ["Cl", "2a", 0.3115, 0, 0.7909], ["Cl", "2a", 0.3373, 0, 0.35], ["Cl", "2a", 0.5777, 0, 1.0658], ["Cl", "2a", 0.6102, 0, 0.6292], ["Cl", "2a", 0.8576, 0, 0.0942], ["Cl", "2a", 0.9137, 0, 0.641]], "relaxed_in": "r²SCAN+rVV10", "starting_structure": "a calculated one from the Alexandria database"}, "values": {"refractive_index_at_long_wavelengths": 2.06, "electronic_permittivity": 4.24, "refractive_index_at_589_nm": 2.18, "refractive_index_at_589_nm_by_polarisation": {"at 27° from a": 1.99, "at 11° from c": 2.09, "along b": 2.43}, "birefringence_at_long_wavelengths": 0.304, "birefringence_at_589_nm": 0.442, "abbe_number": 11, "onset_of_direct_absorption_at_1_per_μm_eV": 3.29, "onset_above_band_gap_eV": 0.03, "onset_of_direct_absorption_at_10_per_μm_eV": 3.31, "direct_absorption_at_589_nm_per_μm": 0, "efficiency_of_an_ideal_solar_cell_0.5_μm_thick_by_direct_absorption_percent": 2.3}, "ground_state": {"method": "r²SCAN+rVV10", "program": "dft", "energy_above_hull_meV_per_atom": 119, "magnetic_order": "none"}, "notes_on_the_results": {"notes": ["Every transition is moved up by 0.56 eV, which makes the least direct gap 3.29 eV, as in HSE06. The band gap in HSE06 is 3.25 eV, and without phonons nothing is absorbed between the two.", "The transition across r²SCAN+rVV10's least direct gap, at the zone-boundary point k = (0.5, 0.5, 0), is allowed: its Kane energy 2|p|²/m is 2.54 eV, as a mean over polarisations.", "Some polarisation reaches 1 per μm at 3.29 eV, and at 3.66 eV all of them do, a spread of 0.38 eV. The first polarisation lies along b and the last at 12° from a, 90° apart.", "Up to 10 eV, the mean ε₂, smoothed by 0.1 eV, has peaks of 3.8 at 4.0 eV, 4.2 at 6.6 eV and 3.4 at 8.8 eV.", "The remaining notes are on the crystal's structure and ground state.", "The crystal's relaxation moved far from the starting structure."]}, "run_times": {"this_property": ["HSE06 single point with band energies (12 atoms, 36 k-points, bands at 1 k-point): 72 s on 16 vCPUs (Intel Xeon).", "r²SCAN+rVV10 single point with independent-particle optics (12 atoms, 60 k-points, 119 bands, k·p interpolation between the k-points): 90 s on 4 vCPUs (Intel Xeon).", "r²SCAN+rVV10 single point with independent-particle optics (12 atoms, 60 k-points, 1 k-point for the optics, 31 empty bands): 62 s on 4 vCPUs (Intel Xeon).", "Together these used 29 vCPU-minutes."]}}